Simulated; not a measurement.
{"formula": "MnVS4", "space_group": "C2/m", "property": "relaxed structure and formation energy", "method": {"name": "r²SCAN+rVV10", "program": "dft", "known_error": "On layered crystals in our tests, it missed measured formation enthalpies by 0.08 eV per atom and volumes by 1.9% on average. Its competing phases and elements may have used any of our builds. Put on one zero, their energies agreed within 0.13 meV per atom in nine of ten, but about one magnetic run in fifty ended in another state."}, "notes": ["A learned potential took the relaxation's first steps, and DFT finished it. No distortion of lower symmetry was looked for, except any that an order of spins or orbitals brings, so the crystal may be unstable against one.", "The hull is built from a list of measured and predicted phases of these elements, in the same method. Most of those were relaxed by a learned potential and then loosely by DFT, which in a few left the potential's cell as it was.", "In our tests the cohesive energies of 22 transition metals missed by 0.4 eV per atom on average, and a compound carries its elements' errors in proportion.", "The states at the Fermi level are averaged over about 0.1 eV.", "A label such as S1 counts that element's sites, in the structure's order.", "The formation energy is relative to antiferromagnetic δ-Mn (lower in r²SCAN+rVV10 than its usual form), bcc V and orthorhombic S₈.", "Our list of phases has no other structure of this formula, so none was compared.", "Without a U, r²SCAN+rVV10 can turn an insulating sulfide or selenide with moments into a metal, as r²SCAN did GaV₄S₈ in our tests, though most such metals had no gap in HSE06 either.", "r²SCAN+rVV10 can give a metal moments that are too large, or that the real one lacks, and can choose the wrong order."], "values": {"formation_energy_eV_per_atom": -0.903, "energy_above_hull_meV_per_atom": 29, "cohesive_energy_eV_per_atom": 4.35, "band_gap_eV": 0.0, "states_at_fermi_level_per_eV_per_atom": 0.24, "unenhanced_sommerfeld_coefficient_mJ_per_K2_per_mol_of_atoms": 0.57, "density_g_per_cm3": 3.63, "volume_Å3_per_atom": 17.87, "magnetic_order": "ferromagnetic", "kind_of_order_is_decided_in_this_method": true, "net_moment_μB_per_formula_unit": 4.0, "dimensions_of_bonding": 2, "is_polar": false, "nearest_neighbours_Å": {"Mn–S": 2.34, "V–S": 2.36}, "neighbours": {"Mn": "6 S (4 at 2.34 and 2 at 2.35 Å) [MnS₆ octahedron]", "V": "6 S (4 at 2.36 and 2 at 2.38 Å) [VS₆ octahedron]", "S1": "1 Mn at 2.35 Å and 2 V at 2.36 Å", "S2": "2 Mn at 2.34 Å and 1 V at 2.38 Å"}, "shortest_distances_of_other_pairs_Å": {"Mn–Mn": 3.3, "V–V": 3.3, "Mn–V": 3.36}, "lowest_mixture_of_other_formulas": [{"formula": "MnS2", "space_group": "P-3m1", "share_of_atoms": 0.5, "formation_energy_eV_per_atom": -0.8, "structure_is_by_analogy": true}, {"formula": "V5S8", "space_group": "C2/m", "share_of_atoms": 0.361, "formation_energy_eV_per_atom": -1.218, "structure_is_from": "the Materials Project"}, {"formula": "VS4", "space_group": "C2/c", "share_of_atoms": 0.139, "formation_energy_eV_per_atom": -0.661, "structure_is_from": "the Materials Project"}], "energy_above_that_mixture_meV_per_atom": 29}, "structure": {"cell": {"a": 12.577, "b": 3.299, "c": 5.85, "beta": 117.91}, "sites": [["Mn", "2a", 0, 0, 0], ["V", "2d", 0, 0.5, 0.5], ["S", "4i", 0.122, 0, 0.4517], ["S", "4i", 0.3788, 0, 0.0427]], "relaxed_in": "r²SCAN+rVV10", "before_relaxation": {"source": "a calculated one from the Alexandria database", "space_group": "C2/m", "cell": {"a": 13.925, "b": 3.23, "c": 5.543, "beta": 112.01}, "sites": [["Mn", "2a", 0, 0, 0], ["V", "2d", 0, 0.5, 0.5], ["S", "4i", 0.1115, 0, 0.4347], ["S", "4i", 0.3903, 0, 0.0556]]}}, "notes_on_the_results": {"notes": ["Through its 6 S, Mn shares edges with 2 Mn and 4 V. Through its 6 S, V shares edges with 4 Mn and 2 V.", "The strongest bonds, judged by their lengths, form layers, and the shortest contact between those is S–S at 3.42 Å.", "Its electrons could fill whole bands, but these overlap the next by at least 0.74 eV."]}, "run_times": {"relaxation_and_ground_state": ["The learned potential PET-OMat, first guess at the structure, which DFT may not use (6 atoms): 9 s on 4 vCPUs (Intel Xeon).", "r²SCAN+rVV10 single point (6 atoms, 96 k-points, spin-polarised): 9 s on 4 vCPUs (AMD EPYC).", "r²SCAN+rVV10 single point, 21 runs (spin-polarised, light settings): from 5 s (6 atoms, 432 k-points) to 24 s (24 atoms, 144 k-points) on 16 vCPUs (AMD EPYC), summing to 3.9 min.", "r²SCAN+rVV10 relaxation, 7 runs (spin-polarised): from 16 s (6 atoms, 384 k-points, 5 steps) to 25 s (12 atoms, 400 k-points, 6 steps) on 16 vCPUs (AMD EPYC), summing to 2.4 min.", "r²SCAN+rVV10 single point with band energies, 2 runs (6 atoms, 800 k-points, spin-polarised): 16 s (bands at 5 k-points) and 18 s (bands at 516 k-points) on 16 vCPUs (AMD EPYC).", "Together these used 1.9 vCPU-hours."]}}